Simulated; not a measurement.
{"formula": "ErMgSn", "space_group": "I4/mmm", "property": "phonon-limited electrical resistivity", "method": {"name": "Harmonic phonons and their coupling to the electrons by linear response in r²SCAN, without spin–orbit coupling, and then the Boltzmann equation, whose result our own script scales to the converged plasma energy", "program": "our DFT code", "known_error": "In our tests it gave 0.35 to 1.6 times the measured resistivities of 37 compounds, and typically 0.85 times, but no crystal in those tests has 4f moments."}, "notes": ["The mesh of phonons stands for a supercell 12 Å wide. The electrons' smearing of 0.4 eV, with which the phonons were calculated, can hide a weak charge-density wave. For the sums over the Fermi surface, the phonons and their coupling were interpolated onto a much denser mesh.", "The resistivity that is given without an axis is the inverse of the conductivity's mean over directions, the mean free path is a mean too, and the plasma energy a root mean square.", "The 4f moments of Er, which would scatter the carriers too, are left out.", "In our tests on 20 superconductors, λ in r²SCAN was typically 1.5 times the value inferred from experiment.", "The remaining notes are on the crystal's structure and ground state.", "Er is calculated as trivalent, with its 4f electrons held in the core, so their moment and levels are left out. Its PAW file is pslibrary's, regenerated with an added f projector that was set by agreement with VASP.", "The ground state's values with spin–orbit coupling are our DFT code's without it, plus the changes that VASP finds in r²SCAN, since our DFT code can't add it with our PAW files that hold 4f electrons in the core."], "caution": "Some of these results are doubtful; see the notes after them.", "values": {"resistivity_300K_microohm_cm": 24, "resistivity_by_axis_300K_microohm_cm": {"a": 20, "c": 46}, "resistivity_rise_300K_percent_per_K": 0.35, "resistivity_77K_microohm_cm": 4.2, "resistivity_of_8nm_wire_along_best_of_three_axes_300K_microohm_cm": 42, "current_weighted_mean_free_path_300K_nm": 12, "drude_lifetime_300K_fs": 19, "electronic_thermal_conductivity_by_wiedemann_franz_300K_W_per_m_K": 30, "plasma_energy_eV": 3.2, "plasma_energy_by_axis_eV": {"a": 3.6, "c": 2.2}, "root_mean_square_fermi_speed_1e6_m_per_s": 0.54, "states_of_both_spins_at_fermi_level_per_eV_per_atom": 0.34, "electron_phonon_coupling_lambda": 0.21, "transport_electron_phonon_coupling": 0.22, "phonon_energy_below_which_half_of_the_transport_coupling_lies_meV": 15, "phonon_energy_below_which_half_of_the_resistivity_at_77K_lies_meV": 14}, "structure": {"cell": {"a": 4.354, "c": 15.756}, "sites": [["Er", "4e", 0, 0, 0.1666], ["Mg", "4c", 0, 0.5, 0], ["Sn", "4e", 0, 0, 0.363]], "relaxed_in": "r²SCAN", "starting_structure": "a calculated one from the Materials Project"}, "ground_state": {"method": "r²SCAN", "program": "our DFT code", "energy_above_hull_meV_per_atom": 0, "magnetic_order_without_4f_moments": "none"}, "notes_on_the_results": {"notes": ["The density of states is averaged over much less than 0.1 eV, and a mean over that range differs from it.", "In μΩ cm, the resistivity is 1207 times the transport coupling, λ_tr, over the square of the plasma energy in eV, times 0.97 for how fully 300 K excites the phonons, and times 0.98 for the rest: the current favours the states that scatter least, and the bands change within kT of the Fermi level. The rise with temperature and the value at 77 K are by Ziman's formula, which at 77 K lay 10 to 80% above the full Boltzmann equation in our tests.", "The wire is a square one along a, the best of three directions at right angles, whose walls scatter every electron diffusely. Wires in other directions may differ: in our two tests on cubic metals, they gave up to 7% more in NiAl, and about twice as much in ReO₃.", "The mean free path isn't scaled to the converged plasma energy, and its convergence with the mesh for the Fermi surface wasn't checked. With an eighth of the points on the mesh for the Fermi surface, the resistivity comes out within 1%, and the wire's differs by under 1%. The full mesh's density of states is within 3% of the converged one. The phonons' own mesh wasn't refined. The phonons were calculated directly at none of the wavevectors that would double the primitive cell, so an instability there could be missed.", "The remaining notes are on the crystal's structure and ground state.", "Learned potentials relaxed some other structures of this formula and put them higher, and DFT didn't calculate them, so one may still be lower."]}, "run_times": {"this_property": ["Our DFT code, r²SCAN single point, 2 runs (6 atoms): 6 s (64 k-points) and 7 s (576 k-points) on 4 vCPUs (AMD EPYC).", "Our DFT code, r²SCAN relaxation (6 atoms, 243 k-points, 2 steps): 7 s on 4 vCPUs (AMD EPYC).", "Our DFT code, r²SCAN DFPT electron–phonon coupling with its ground state, Boltzmann resistivity and Eliashberg equations (6 atoms, 243 k-points, 9-point q-mesh, 4,608-point fine k- and q-mesh): 23 min on 16 vCPUs (AMD EPYC).", "Together these used 6.3 vCPU-hours."]}}